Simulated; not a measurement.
{"formula": "CeAu2Al2", "space_group": "P4/nmm", "property": "plasma frequency and Fermi velocity", "method": {"name": "r²SCAN", "program": "The DFT code and BoltzTraP2 26.3.1", "known_error": "In our tests on 28 metals, its plasma frequencies missed the measured ones by 13% in the median and were mostly too high, most of all in the magnets Fe and FeSn, at 1.7 and 2.6 times the measured."}, "notes": ["BoltzTraP2 interpolated the bands from 4356 irreducible k-points. The sums over the Fermi surface are at 300 K, without spin–orbit coupling, averaged over magnetic domains. The plasma frequency is Drude's, unscreened. All electrons are taken to have one mean free path λ, which isn't calculated. Correlations that make electrons heavier are left out.", "These are the figures of the magnetic order that is given, and can change much with that order.", "Where Ce's 4f states lie at the Fermi level, their correlation can make the real velocity and plasma frequency far lower.", "The remaining notes are on the crystal's structure and ground state.", "r²SCAN leaves the 4f electron of trivalent Ce at the Fermi level, which can make an insulator a metal. A partly filled 4f shell has several states in r²SCAN, and a calculation can end in one that is up to 0.1 eV per atom above the lowest.", "r²SCAN can give a metal moments that are too large, or that the real one lacks, and can choose the wrong order."], "structure": {"origin_choice": 2, "cell": {"a": 4.429, "c": 10.401}, "sites": [["Ce", "2c", 0.25, 0.25, 0.2502], ["Au", "2a", 0.75, 0.25, 0], ["Au", "2c", 0.25, 0.25, 0.6295], ["Al", "2b", 0.75, 0.25, 0.5], ["Al", "2c", 0.25, 0.25, 0.8708]], "relaxed_in": "r²SCAN", "starting_structure": "a calculated one from the Materials Project"}, "values": {"plasma_frequency_eV": 3.7, "rms_fermi_velocity_1e5_m_per_s": 4.41, "resistivity_times_mean_free_path_1e-16_ohm_m2": 17.4, "lowest_plasma_frequency_eV": 2.86, "highest_plasma_frequency_eV": 4.06, "resistivity_times_mean_free_path_along_best_axis_1e-16_ohm_m2": 15.1, "resistivity_times_mean_free_path_along_worst_axis_1e-16_ohm_m2": 24.7}, "ground_state": {"method": "r²SCAN", "program": "dft", "energy_above_hull_meV_per_atom": 0, "magnetic_order": "antiferromagnetic"}, "notes_on_the_results": {"notes": ["The plasma frequency is 4.06 eV in the ab plane and 2.86 along c, with a root mean square of 3.70. On their own k-mesh, these sums have 0.55 states per eV and atom at the Fermi level.", "The resistivity times λ is 15.1 × 10⁻¹⁶ Ω m² in the ab plane and 24.7 along c, with a harmonic mean of 17.4."]}, "run_times": {"this_property": ["r²SCAN single point with band energies, 23 runs (20 atoms, 216 k-points, spin-polarised): from 83 s (bands at 50 k-points) to 5.6 min (bands at 394 k-points) on 16 vCPUs (AMD EPYC), summing to 76 min.", "BoltzTraP2, band interpolation and Boltzmann transport, 5 runs (20 atoms, 26 bands): from 4 s (50 irreducible k-points) to 24 s (1,573 irreducible k-points) on 4 vCPUs (AMD EPYC), summing to 51 s.", "BoltzTraP2, band interpolation and Boltzmann transport (20 atoms, 26 bands, 4,356 irreducible k-points): 75 s on 32 vCPUs (Intel Xeon).", "Together these used 21 vCPU-hours."]}}